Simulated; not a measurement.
{"formula": "CdPH", "space_group": "Ama2", "property": "effective masses", "method": {"name": "r²SCAN without spin–orbit coupling or phonons, as the bare bands' conductivity masses, averaged over each edge's carriers at 300 K", "program": "The DFT code and BoltzTraP2 26.3.1"}, "notes": ["A carrier's mass is the harmonic mean over directions.", "The distance to the next band is the least at one k-point, among the states within 0.1 eV of the edge.", "Coordinates of k are in the reciprocal axes of the conventional cell."], "caution": "Some of these results are doubtful; see the notes after them.", "structure": {"cell": {"a": 6.6, "b": 5.774, "c": 5.815}, "sites": [["Cd", "4a", 0, 0, 0], ["P", "4b", 0.25, 0.2201, 0.2909], ["H", "4b", 0.25, 0.0458, 0.4631]], "relaxed_in": "r²SCAN", "starting_structure": "a calculated one from the Alexandria database"}, "values": {"electron_mass_mₑ": 0.2, "electron_masses_by_direction_mₑ": {"along a": 0.18, "along b": 0.21, "along c": 0.21}, "electron_density_of_states_mass_mₑ": 0.19, "effective_density_of_conduction_states_at_300_K_per_cm3": 2.1e+18, "conduction_bottom_at": "zone-boundary point k = (0, 0, 1)", "distance_to_the_next_conduction_band_eV": 1.86, "hole_mass_mₑ": 0.33, "hole_masses_by_direction_mₑ": {"along a": 0.14, "along b": 1.1, "along c": 1.1}, "hole_density_of_states_mass_mₑ": 0.52, "effective_density_of_valence_states_at_300_K_per_cm3": 9.5e+18, "valence_top_at": "Γ", "distance_to_the_next_valence_band_eV": 0.72}, "ground_state": {"method": "r²SCAN", "program": "dft", "energy_above_hull_meV_per_atom": 20, "magnetic_order": "none"}, "notes_on_the_results": {"notes": ["The gap of these bands, 0.36 eV, is well under HSE06's with spin–orbit coupling, 0.79, so a light band's mass is probably too light.", "The remaining notes are on the crystal's structure and ground state.", "In r²SCAN, a gap as narrow as this crystal's is often half the real one, or less."], "on_the_method": {"known_error": "These bands' gap is far from HSE06's, which our tests don't cover, and a light band's mass can then be off by a factor of two or more."}}, "run_times": {"this_property": ["r²SCAN single point with band energies, 6 runs (6 atoms, 192 k-points): from 11 s to 35 s (both of those: bands at 320 k-points) on 4 vCPUs (Intel Xeon), summing to 2.1 min.", "BoltzTraP2, band interpolation and Boltzmann transport (6 atoms, 2 bands, 595 irreducible k-points): 36 s on 4 vCPUs (AMD EPYC).", "Together these used 11 vCPU-minutes."]}}